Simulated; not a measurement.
{"formula": "Na2HgSnSe4", "space_group": "I-4", "property": "refractive index and optical absorption", "method": {"name": "r²SCAN+rVV10 by independent particles, moved to HSE06's gap, without excitons, local fields, phonons or spin–orbit coupling", "program": "dft", "known_error": "In our tests on 54 crystals with direct gaps over 1.2 eV, it missed the refractive index measured below the gap by 3% on average, while Abbe numbers were about a quarter too high, and absorption near the edge was often only half the measured."}, "notes": ["If p, d or f levels of Hg form a band edge, spin–orbit coupling mixes them, which can shrink the spread between polarisations.", "The onsets share the error of HSE06's gap. In our tests on 150 semiconductors to which it gave 1 to 4 eV, HSE06 missed the measured gap by 0.3 eV on average, and was up to about 1 eV too narrow in ionic ones.", "The remaining notes are on the crystal's structure and ground state.", "The gap in r²SCAN+rVV10 is typically 20 to 30% too narrow, by our tests."], "caution": "Some of these results are doubtful; see the notes after them.", "structure": {"cell": {"a": 6.822, "c": 10.253}, "sites": [["Na", "2a", 0, 0, 0], ["Na", "2c", 0, 0.5, 0.25], ["Hg", "2b", 0, 0, 0.5], ["Sn", "2d", 0, 0.5, 0.75], ["Se", "8g", 0.2161, 0.2647, 0.6243]], "relaxed_in": "r²SCAN+rVV10", "starting_structure": "a calculated one, made by putting other elements into a structure from the Materials Project or the Crystallography Open Database and relaxing it with the learned potential PET-OMat"}, "values": {"refractive_index_at_long_wavelengths": 2.37, "electronic_permittivity": 5.63, "refractive_index_at_589_nm": 2.68, "refractive_index_at_589_nm_by_polarisation": {"across c": 2.68, "along c": 2.69}, "birefringence_at_long_wavelengths": 0.079, "birefringence_at_589_nm": 0.01, "abbe_number": null, "onset_of_direct_absorption_at_1_per_μm_eV": 2.02, "onset_above_band_gap_eV": 0.09, "onset_of_direct_absorption_at_10_per_μm_eV": 2.85, "direct_absorption_at_589_nm_per_μm": 1.4, "efficiency_of_an_ideal_solar_cell_0.5_μm_thick_by_direct_absorption_percent": 20.9}, "ground_state": {"method": "r²SCAN+rVV10", "program": "dft", "energy_above_hull_meV_per_atom": 45, "magnetic_order": "none"}, "notes_on_the_results": {"notes": ["Every transition is moved up by 0.48 eV, which makes the least direct gap 1.93 eV, as in HSE06. That is also its band gap.", "The transition across r²SCAN+rVV10's least direct gap, at Γ, is allowed: its Kane energy 2|p|²/m is 2.02 eV, as a mean over polarisations (0.00 across c and 6.1 along c).", "Some polarisation reaches 1 per μm at 1.94 eV, and at 2.32 eV all of them do, a spread of 0.38 eV. By axis, it is first reached at 2.32 eV across c and 1.94 eV along c.", "Up to 9 eV, the mean ε₂, smoothed by 0.1 eV, has peaks of 6.5 at 4.0 eV, 4.7 at 4.7 eV, 7.0 at 5.6 eV and 5.9 at 7.6 eV.", "Light of 589 nm lies above the direct gap, so the index there is the real part of a complex one, which we haven't tested and which can change fast with the wavelength. The mean index rises by 0.2158 from 656 to 486 nm, for an Abbe number of 7.8, which doesn't count, since the crystal absorbs at or near those wavelengths.", "Sunlight (AM1.5G) offers 16.3 mA/cm² above the band gap of 1.93 eV, of which a film 500 nm thick on a mirror, with no reflection at its front, absorbs 14.0. With only the radiative loss of a perfect absorber with that gap, a film's efficiency would be 20.9%.", "Spin–orbit coupling, which is left out, narrows the least direct gap by 0.07 eV, and may move the onsets by as much."]}, "run_times": {"this_property": ["HSE06 single point (8 atoms, 4×4×4 k-mesh): 30 s on 16 vCPUs (Intel Xeon).", "r²SCAN+rVV10 single point with independent-particle optics (8 atoms, 4×4×4 k-mesh, 101 bands, k·p interpolation between the k-points): 58 s on 4 vCPUs (Intel Xeon).", "r²SCAN+rVV10 single point with independent-particle optics (8 atoms, 4×4×4 k-mesh, 1 k-point for the optics, 14 empty bands): 38 s on 4 vCPUs (Intel Xeon).", "Together these used 14 vCPU-minutes."]}}